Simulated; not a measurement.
{"formula": "IrNb3S8", "space_group": "C2/c", "property": "one free layer's structure and bands, and the energy to peel it off the crystal", "method": {"name": "r²SCAN+rVV10", "program": "dft", "known_error": "In our tests its exfoliation energies lay within the wide scatter of measurements for three crystals and 35% under the one measurement for a fourth, and of gapless layers only graphene has been compared, whose work function it put 0.3 eV too low."}, "notes": ["The layer's values leave out spin–orbit coupling.", "The shortest contact between the crystal's layers is S–S.", "The layer was relaxed with about 14 Å of vacuum between its images, keeping its symmetry, and wasn't tested for distortions or unstable vibrations. Its cell is converged to about 0.3% by its stress, with any steps made between relaxations in fixed cells.", "The space group and the ground state are the bulk crystal's, as are the sizes of the errors in the later notes, though their warnings about the method hold for the layer too."], "structure": {"free_layer": {"layer_group_in_its_standard_setting": "c211", "cell": {"a": 6.692, "b": 6.692, "gamma": 119.63}, "columns": ["element", "x", "y", "height_Å"], "atoms": [["Ir", 0.9599, 0.9599, 0.0], ["Nb", 0.5358, 0.0073, -0.014], ["Nb", 0.5171, 0.5171, 0.0], ["Nb", 0.0073, 0.5358, 0.014], ["S", 0.6578, 0.8243, -1.659], ["S", 0.6825, 0.3468, -1.526], ["S", 0.1718, 0.8514, -1.501], ["S", 0.1488, 0.3071, -1.3], ["S", 0.3071, 0.1488, 1.3], ["S", 0.8514, 0.1718, 1.501], ["S", 0.3468, 0.6825, 1.526], ["S", 0.8243, 0.6578, 1.659]], "relaxed_in": "r²SCAN+rVV10"}, "bulk_crystal": {"cell": {"a": 11.609, "b": 6.746, "c": 13.129, "beta": 115.82}, "sites": [["Ir", "4e", 0, 0.0838, 0.25], ["Nb", "4e", 0, 0.6401, 0.25], ["Nb", "8f", 0.2362, 0.1072, 0.7509], ["S", "8f", 0.0985, 0.1348, 0.124], ["S", "8f", 0.1047, 0.3623, 0.6217], ["S", "8f", 0.1334, 0.3518, 0.36], ["S", "8f", 0.1519, 0.1349, 0.8896]], "relaxed_in": "r²SCAN+rVV10", "starting_structure": "a calculated one from the Materials Project"}}, "values": {"exfoliation_energy_meV_per_Å2": 23.1, "exfoliation_energy_meV_per_atom": 75, "layer_band_gap_eV": 0.0, "layer_states_at_fermi_level_per_eV_per_atom": 0.32, "layer_work_function_eV": 5.43, "layer_magnetic_order": "none", "layer_thickness_between_outermost_nuclei_Å": 3.32, "layer_strain_when_freed_percent": {"least": -0.3, "greatest": -0.2}, "layer_spacing_in_the_crystal_Å": 5.91, "shortest_contact_between_layers_Å": 3.2}, "ground_state": {"method": "r²SCAN+rVV10", "program": "dft", "energy_above_hull_meV_per_atom": 54, "magnetic_order": "none"}, "run_times": {"this_property": ["r²SCAN+rVV10 single point, 13 runs: from 11 s (12 atoms, 81 k-points, cell with vacuum) to 93 s (24 atoms, 486 k-points) on 16 vCPUs, summing to 12 min.", "r²SCAN+rVV10 relaxation in a fixed cell, 4 runs (12 atoms, 81 k-points, cell with vacuum): from 18 s (5 steps) to 23 s (6 steps) on 16 vCPUs (AMD EPYC), summing to 79 s.", "r²SCAN+rVV10 single point with band energies (12 atoms, 81 k-points, bands at 99 k-points, cell with vacuum): 28 s on 16 vCPUs (AMD EPYC).", "Together these used 3.7 vCPU-hours."]}}